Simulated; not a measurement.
{"formula": "Rb3Np3ZrS8", "space_group": "R-3m", "property": "band gap", "method": {"name": "HSE06, without phonons or spin–orbit coupling", "program": "dft", "known_error": "We have no test on such magnets, and in our tests on four magnetic dioxides of actinides HSE06 missed the measured gap by 0.3 eV on average."}, "notes": ["HSE06 with spin–orbit coupling isn't set up here for magnets.", "Spin–orbit coupling, which is left out, splits a partly filled f shell, and may change this gap markedly.", "The remaining notes are on the crystal's structure and ground state.", "A partly filled 5f shell has several states in r²SCAN, and a calculation can end in one that is up to 0.1 eV per atom above the lowest, with another gap and another ranking of the magnetic orders.", "The ground state's moments on neptunium are the spins alone, without the orbital moments that spin–orbit coupling brings. The real moments on neptunium, and their order, may be quite different, or they may vanish.", "r²SCAN puts the filled 5f levels of neptunium too high and the empty ones too low, so the real gap may be much wider than r²SCAN's.", "r²SCAN+rVV10 can choose the wrong magnetic order, or give one to a crystal that really has none."], "caution": "The crystal's structure or ground state is in some doubt; see the notes after the results.", "structure": {"cell": {"a": 8.099, "c": 23.141}, "sites": [["Rb", "9d", 0.5, 0, 0.5], ["Np", "9e", 0.5, 0, 0], ["Zr", "3a", 0, 0, 0], ["S", "6c", 0, 0, 0.2678], ["S", "18h", 0.1555, 0.8445, 0.062]], "relaxed_in": "r²SCAN+rVV10", "starting_structure": "a calculated one from the Alexandria database"}, "values": {"band_gap_eV": 0.95, "gap_type": "direct", "valence_top_at": "Γ", "conduction_bottom_at": "Γ", "least_direct_gap_eV": 0.95, "band_gap_with_spin_orbit_eV": null}, "ground_state": {"method": "r²SCAN+rVV10", "program": "dft", "energy_above_hull_meV_per_atom": 12, "band_gap_eV": 0.21, "band_gap_with_spin_orbit_eV": 0.0, "magnetic_order": "ferromagnetic", "kind_of_order_is_decided_in_this_method": false}, "notes_on_the_results": {"notes": ["Both edges belong to the majority spin.", "The remaining notes are on the crystal's structure and ground state.", "The magnetic order is undecided, since the lowest states are too close to rank with confidence.", "The gap depends on the order: in r²SCAN+rVV10 and on the same k-points, another state, with opposed spins and no net moment, has a gap that is 0.09 eV wider."]}, "run_times": {"this_property": ["HSE06 single point with band energies, 3 runs (15 atoms, 16 k-points, spin-polarised): from 8.2 min (bands at 2 k-points) to 18 min (bands at 3 k-points) on 16 vCPUs (Intel Xeon), summing to 35 min.", "PBEsol+U single point, 3 runs (15 atoms, 9 k-points, spin-polarised): 45 s to 4.4 min each on 4 vCPUs (Intel Xeon), summing to 6.5 min.", "PBEsol+U search for the lowest filling of the orbitals (15 atoms, 9 k-points, spin-polarised, light settings): 4.7 min on 4 vCPUs (Intel Xeon).", "Together these used 10 vCPU-hours."]}}